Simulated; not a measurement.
{"formula": "C20H20N4O18Tb2", "space_group": "P-1", "property": "effective masses", "method": {"name": "r²SCAN+rVV10 without spin–orbit coupling or phonons, as the bare bands' conductivity masses, averaged over each edge's carriers at 300 K", "program": "Our DFT code and BoltzTraP2 26.3.1"}, "notes": ["A carrier's mass is the harmonic mean over directions.", "The distance to the next band is the least at one k-point, among the states within 0.1 eV of the edge.", "A density-of-states mass gives the effective density of states at 300 K, and can lie under the conductivity mass where a band isn't parabolic.", "Real 4f levels, which are left out, can lie within the gap, and then take the place of a band edge.", "Values are capped at 50 mₑ. A heavier mass is only rough, and the interpolation's noise can make it far too light.", "Coordinates of k are in the reciprocal axes of the conventional cell.", "The remaining notes are on the crystal's structure and ground state.", "Tb is calculated as trivalent, with its 4f electrons held in the core, so their moment and levels are left out. Its PAW file is pslibrary's, regenerated with an added f projector that was set by agreement with VASP.", "Tb's filled 4f level can really lie above the anions' bands, and narrow the gap greatly.", "The gap in r²SCAN+rVV10 is usually too narrow, unless a real 4f level lies inside it."], "caution": "Some of these results are doubtful; see the notes after them.", "structure": {"cell": {"a": 6.427, "b": 9.505, "c": 10.811, "alpha": 100.7, "beta": 106.96, "gamma": 104.22}, "sites": [["N", "2i", 0.1675, 0.4072, 0.389], ["N", "2i", 0.2789, 0.6053, 0.3137], ["H", "2i", 0.0768, 0.1387, 0.0859], ["H", "2i", 0.1078, 0.3834, 0.181], ["H", "2i", 0.0911, 0.2974, 0.386], ["H", "2i", -0.0767, 0.3306, 0.8165], ["H", "2i", 0.178, 0.4291, 0.8841], ["H", "2i", 0.1865, 0.88, 0.9696], ["H", "2i", 0.2499, 0.4511, 0.6729], ["H", "2i", 0.4395, 0.661, 0.2177], ["H", "2i", 0.4226, 0.6508, 0.0642], ["H", "2i", 0.5109, 0.8943, 0.5026], ["Tb", "2i", 0.1701, 0.1106, 0.813], ["C", "2i", 0.0208, 0.0827, 0.4979], ["C", "2i", 0.1784, 0.4575, 0.2821], ["C", "2i", 0.2675, 0.5309, 0.5004], ["C", "2i", 0.3024, 0.5468, 0.6355], ["C", "2i", 0.3391, 0.6548, 0.4514], ["C", "2i", 0.4077, 0.0269, 0.2312], ["C", "2i", 0.4143, 0.6916, 0.7226], ["C", "2i", 0.4543, 0.7987, 0.5395], ["C", "2i", 0.4653, 0.7091, 0.8691], ["C", "2i", 0.4894, 0.8166, 0.6752], ["O", "2i", 0.0284, 0.8964, 0.6172], ["O", "2i", 0.0703, 0.3339, 0.8789], ["O", "2i", 0.0679, 0.894, 0.898], ["O", "2i", 0.1001, 0.1815, 0.6085], ["O", "2i", 0.2157, 0.9474, 0.2265], ["O", "2i", 0.3181, 0.6312, 0.9049], ["O", "2i", 0.3409, 0.1981, 0.0495], ["O", "2i", 0.4811, 0.0204, 0.8365], ["O", "2i", 0.4699, 0.3253, 0.8417]], "relaxed_in": "r²SCAN+rVV10", "starting_structure": "a measured one from the Crystallography Open Database"}, "values": {"electron_mass_mₑ": "over 50", "electron_masses_by_direction_mₑ": {"at 7° from b": 49, "at 8° from the normal to the ab plane": "over 50", "at 20° from a": "over 50"}, "electron_mass_within_layers_mₑ": "over 50", "electron_density_of_states_mass_mₑ": 17, "effective_density_of_conduction_states_at_300_K_per_cm3": 1.7e+21, "conduction_bottom_at": "zone-boundary point k = (0.5, 0, 0)", "distance_to_the_next_conduction_band_eV": 0.41, "hole_mass_mₑ": 17, "hole_masses_by_direction_mₑ": {"at 9° from c": 8.5, "at 12° from the normal to the bc plane": 27, "at 10° from b": "over 50"}, "hole_mass_within_layers_mₑ": 13, "hole_density_of_states_mass_mₑ": 9.5, "effective_density_of_valence_states_at_300_K_per_cm3": 7.3e+20, "valence_top_at": "zone-boundary point k = (0.5, 0, 0)", "distance_to_the_next_valence_band_eV": 0.12}, "ground_state": {"method": "r²SCAN+rVV10", "program": "our DFT code", "energy_above_hull_meV_per_atom": 126, "magnetic_order_without_4f_moments": "none"}, "notes_on_the_results": {"notes": ["Electrons, whose edge lies at the zone-boundary point k = (0.5, 0, 0): 49.2 mₑ at 7° from b, 130 at 8° from the normal to the ab plane and 400 at 20° from a, with a harmonic mean of 98. Within the layers the mass runs from 100 mₑ at 6° from [101] to 290 at 23° from [10−1], with a harmonic mean of 150. Their density-of-states mass, with all bands and valleys, is 16.6 mₑ. At the edge's own wavevector, the next band lies 0.48 eV higher. Among the states within 0.1 eV of the edge, that vertical distance falls to about 0.41 eV.", "Holes, whose edge lies at the zone-boundary point k = (0.5, 0, 0): 8.54 mₑ at 9° from c, 27.1 at 12° from the normal to the bc plane and 50 at 10° from b, with a harmonic mean of 17.3. Within the layers the mass runs from 8.62 mₑ at 6° from c to 27.5 at 11° from a, with a harmonic mean of 13.1. Their density-of-states mass, with all bands and valleys, is 9.50 mₑ. At the edge's own wavevector, the next band lies 0.22 eV lower. Among the states within 0.1 eV of the edge, that vertical distance falls to about 0.12 eV.", "The remaining notes are on the crystal's structure and ground state.", "Its volume ends 5% smaller than in the measured structure from which it began. The calculation leaves out thermal and zero-point expansion."], "on_the_method": {"known_error": "We have no test on bands as narrow as its electrons' and holes', whose masses depend strongly on the functional, and whose real carriers often hop as small polarons."}}, "run_times": {"this_property": ["Our DFT code, r²SCAN+rVV10 single point with band energies, 5 runs (64 atoms, 24 k-points): from 16 s (bands at 1 k-point) to 70 s (bands at 320 k-points) on 16 vCPUs (AMD EPYC), summing to 3.5 min.", "BoltzTraP2, band interpolation and Boltzmann transport (64 atoms, 6 bands, 266 irreducible k-points): 4 s on 4 vCPUs (AMD EPYC).", "Together these used 57 vCPU-minutes."]}}